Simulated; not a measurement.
{"formula": "NbO2I", "space_group": "Pnma", "property": "refractive index and optical absorption", "method": {"name": "r²SCAN+rVV10 by independent particles, moved to HSE06's gap, without excitons, local fields, phonons or spin–orbit coupling", "program": "dft", "known_error": "In our tests on 54 crystals with direct gaps over 1.2 eV, it missed the refractive index measured below the gap by 3% on average, while Abbe numbers were about a quarter too high, and absorption near the edge was often only half the measured."}, "notes": ["Local fields would lower the index and the absorption most for light polarised perpendicular to its layers. In our tests on four layered semiconductors, that index less the one within the layers was 0.2 to 0.6 too high, so a large birefringence may be half the real one, and a small one many times too small or of the wrong sign. If p, d or f levels of I form a band edge, spin–orbit coupling mixes them, which can brighten a weak or forbidden transition, though not one that parity forbids, and can shrink the spread between polarisations.", "The onsets share the error of HSE06's gap. We have no test on such crystals, and in our tests on other compounds of early transition metals HSE06 was usually wider than the measured gap, mostly an edge of absorption, by 0.4 to 1.0 eV.", "Coordinates of k are in the reciprocal axes of the conventional cell.", "The remaining notes are on the crystal's structure and ground state.", "The gap in r²SCAN+rVV10 is typically 20 to 30% too narrow, by our tests."], "structure": {"cell": {"a": 20.953, "b": 3.763, "c": 3.917}, "sites": [["Nb", "4c", 0.0662, 0.25, 0.0473], ["O", "4c", 0.0723, 0.25, 0.5041], ["O", "4c", 0.4679, 0.25, 0.4948], ["I", "4c", 0.3251, 0.25, 0.4984]], "relaxed_in": "r²SCAN+rVV10", "starting_structure": "a calculated one from the Materials Project"}, "values": {"refractive_index_at_long_wavelengths": 2.52, "electronic_permittivity": 6.34, "refractive_index_at_589_nm": 2.87, "refractive_index_at_589_nm_by_polarisation": {"along a": 3.03, "along b": 2.79, "along c": 2.79}, "birefringence_at_long_wavelengths": 0.115, "birefringence_at_589_nm": 0.243, "abbe_number": null, "onset_of_direct_absorption_at_1_per_μm_eV": 1.92, "onset_above_band_gap_eV": 0.24, "onset_of_direct_absorption_at_10_per_μm_eV": 2.7, "direct_absorption_at_589_nm_per_μm": 6.3, "efficiency_of_an_ideal_solar_cell_0.5_μm_thick_by_direct_absorption_percent": 20.7}, "ground_state": {"method": "r²SCAN+rVV10", "program": "dft", "energy_above_hull_meV_per_atom": 0, "magnetic_order": "none"}, "notes_on_the_results": {"notes": ["Every transition is moved up by 0.60 eV, which makes the least direct gap 1.90 eV, as in HSE06. The band gap in HSE06 is 1.67 eV, and without phonons nothing is absorbed between the two.", "The transition across r²SCAN+rVV10's least direct gap, at a point near k = (0, 0.43, 0), is weak: its Kane energy 2|p|²/m is 0.27 eV, as a mean over polarisations (0.00 along a, 0.80 along b and 0.00 along c). That is summed over the 2 transitions within about 0.03 eV of the lowest. The first transition at that point whose mean Kane energy is 1 eV or more lies 2.70 eV higher.", "Some polarisation reaches 1 per μm at 1.90 eV, and at 2.06 eV all of them do, a spread of 0.16 eV. By axis, it is first reached at 1.95 eV along a, 1.90 eV along b and 2.06 eV along c.", "Up to 9 eV, the mean ε₂, smoothed, has peaks of 2.0 at 2.3 eV, 7.1 at 5.0 eV and 4.6 at 8.3 eV.", "Light of 589 nm lies above the direct gap, so the index there is the real part of a complex one, which we haven't tested and which can change fast with the wavelength. The mean index doesn't rise from 656 nm to 486, where it is 2.89 and 2.75, so it has no Abbe number.", "Sunlight (AM1.5G) offers 23.3 mA/cm² above the band gap of 1.67 eV, of which a film 500 nm thick on a mirror, with no reflection at its front, absorbs 16.5 by direct transitions. With only the radiative loss of a perfect absorber with that gap, a film's efficiency would be 20.7%."]}, "run_times": {"this_property": ["HSE06 single point with band energies (16 atoms, 50 k-points, bands at 4 k-points): 28 s on 16 vCPUs (AMD EPYC).", "r²SCAN+rVV10 single point with independent-particle optics, 2 runs (16 atoms, 50 k-points): 37 s (1 k-point for the optics, 43 empty bands) and 6.7 min (81 empty bands) on 4 vCPUs (AMD EPYC).", "Together these used 37 vCPU-minutes."]}}